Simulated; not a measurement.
{"material": "amorphous Sb₂₅Ge₇Te₆₈", "family": "selector and phase-change alloys", "design": {"base": "Te", "second": "Sb", "second_percent": 25, "third": "Ge", "third_percent": 7, "fourth": null, "fourth_percent": 0}, "nominal_atomic_percent": {"Ge": 7.0, "Sb": 25.0, "Te": 68.0}, "method": "One cell of this glass, which learned potentials quenched from the melt and DFT then relaxed. One cell's values scatter about the glass's. The melts were cooled under a load, which was chosen to bring six trial glasses near their measured densities. So fast a quench leaves more disorder than a real glass has, and the composition may really crystallise or unmix. The cells were relaxed in r²SCAN+rVV10 at one k-point, without spin, first by VASP and then more tightly by our DFT code, which moved this cell's atoms by up to 1.21 Å. The density, the neighbours, the spectrum and HSE06's levels are our DFT code's, of the cells as it left them. The moduli, the formation energy and any dielectric constant are VASP's, of the cells as VASP had left them. A cell counts as relaxed if no force is over 0.15 eV/Å. A learned potential proposes how the ions follow a strain or a field, and directions in which it slides are pinned. That can leave one cell's modulus a fifth too high. The moduli are Voigt's averages, an upper bound. Neighbours are counted within 0.4 Å of the sum of their covalent radii but not across four-membered rings, and their means are over the atoms. The mean bond length averages each kind of bond's median. The formation energy is from the elements' crystals and molecules, whose runs had their own cutoff and k-meshes, with no correction. The electrons' responses are plain r²SCAN's. The spectrum is our DFT code's, of independent electrons on a 2×2×2 mesh, with the empty bands raised by HSE06's shift. Tauc's line is fitted where α is 100,000 to 400,000 per cm. The index is at 1550 nm, from that spectrum alone. The index leaves out the defects' absorption, below the Tauc gap or under 0.25 eV in r²SCAN. From that cut up to the foot of the range of Tauc's fit, or to 0.2 eV above the cut if that is higher, ε₂ is capped by a curve of Tauc's form, (1 − cut/E)², which is scaled to meet the spectrum there, so that ε₂ falls to zero with no step. That shape is a choice. The cut, and the share of ε₂ that the cap keeps, are the whole glass's. A nearly gapless cell's index can be a fifth from the others'. The gap between a cell's HSE06 levels is left out where its gap at Γ in r²SCAN+rVV10 is under 0.25 eV, as such a cell may have a lower state with spin.", "check_against_measurements": {"summary": "Against measurements on chalcogenide films and glasses, this method's mean error, and its root-mean-square error in a change, were: density 3% low and 4% (32 cases, and 1 with no value); Young's modulus 14% low and 20% (32 cases); index 7% high and 11% (18 cases); dielectric constant κ 4% high and 24% (8 cases, and 2 with no value); Tauc gap 22% low and 29% (27 cases). Over amorphous materials of all sorts, they were 1% high and 2% for 50 bond lengths, and 1% high and 13% for 53 coordination numbers. Between like materials the Tauc gap did no better than predicting no change. There were too few cases to judge dielectric constant κ. No formation energy or thermal conductivity was compared. The check didn't have the cap on the spectrum, or our DFT code's relaxation, spectra and levels, so the errors with those are untested.", "properties": {"density": {"bar": "met", "least_change_taken_as_resolved": "10%"}, "Young's modulus": {"bar": "missed, with an error in a change of 20%, against a bar of 13% and 44% for predicting no change", "least_change_taken_as_resolved": "22%"}, "refractive index": {"bar": "missed, with an error in a change of 11%, against a bar of 3.5% and 22% for predicting no change", "least_change_taken_as_resolved": "13%"}, "mean bond length": {"bar": "missed, with an error in a change of 2.7% among films, against a bar of 2% and 22% for predicting no change", "least_change_taken_as_resolved": "4%"}, "mean coordination number": {"bar": "missed, with an error in a change of 13% (15% among films), against a bar of 10% and 69% for predicting no change", "least_change_taken_as_resolved": "17%"}}, "failed": {"Tauc gap, between like materials": "an error in a change of 29%, against a bar of 9% and 24% for predicting no change"}}, "atoms_in_the_cell": {"Ge": 7, "Sb": 24, "Te": 66}, "density_g_per_cm3": 5.814, "youngs_modulus_gpa": null, "mean_coordination": 2.619, "mean_bond_length_angstrom": 2.863, "formation_energy_ev_per_atom": 0.03, "refractive_index": 5.124, "tauc_gap_ev": 0.668, "bulk_modulus_gpa": null, "shear_modulus_gpa": null, "hse06_gap_between_levels_at_gamma_ev": null, "failures": [], "structure_from_the_learned_potential": {"cubic_cell_side_angstrom": 14.791, "positions_angstrom": {"Ge": [[11.613, 6.362, 1.838], [12.167, 12.459, 1.918], [4.7, 1.235, 0.609], [0.764, 1.642, 13.081], [2.202, 10.156, 2.846], [11.836, 5.722, 11.487], [8.451, 13.066, 11.766]], "Sb": [[11.413, 10.042, 9.381], [0.761, 2.099, 8.241], [8.161, 7.529, 0.443], [9.131, 4.503, 7.466], [9.493, 3.955, 3.692], [5.095, 7.187, 8.44], [7.386, 9.224, 11.562], [2.452, 8.942, 11.109], [1.017, 14.082, 1.48], [2.364, 2.491, 4.171], [6.508, 12.239, 8.536], [9.723, 10.977, 7.089], [7.468, 5.108, 11.147], [4.189, 0.004, 10.806], [8.729, 14.687, 1.421], [9.747, 10.548, 3.155], [1.826, 8.651, 6.311], [5.807, 12.406, 2.659], [13.853, 13.064, 7.619], [13.058, 10.029, 4.973], [5.355, 4.982, 3.009], [6.38, 1.252, 4.834], [5.888, 9.205, 5.597], [7.795, 1.391, 9.02]], "Te": [[3.451, 2.728, 9.974], [10.91, 14.47, 12.301], [8.066, 13.459, 4.094], [3.943, 14.728, 2.941], [2.321, 6.177, 7.644], [5.674, 6.02, 14.79], [13.416, 2.121, 4.867], [11.913, 5.511, 4.246], [2.071, 0.302, 6.581], [7.105, 9.406, 2.953], [0.46, 4.079, 5.721], [1.521, 7.956, 13.641], [13.916, 6.004, 0.655], [2.912, 4.235, 1.889], [10.257, 7.005, 8.763], [2.036, 3.797, 12.084], [2.873, 14.768, 13.53], [5.717, 11.787, 11.207], [9.777, 12.249, 0.44], [9.75, 1.644, 13.854], [3.324, 11.399, 0.83], [5.38, 0.059, 7.926], [0.317, 7.521, 9.863], [13.613, 13.272, 14.556], [7.024, 10.109, 14.371], [13.173, 4.239, 13.49], [9.247, 7.021, 12.652], [2.09, 12.824, 9.012], [12.627, 12.522, 10.105], [13.856, 4.47, 9.956], [12.217, 1.905, 0.732], [10.554, 8.707, 5.459], [0.323, 2.019, 1.552], [6.336, 13.913, 14.752], [11.056, 8.876, 1.181], [14.075, 10.062, 7.602], [4.152, 8.973, 14.488], [3.661, 8.141, 3.937], [9.069, 13.417, 9.147], [12.774, 1.33, 7.449], [6.782, 0.969, 11.731], [4.612, 3.612, 5.569], [9.885, 10.65, 11.826], [6.477, 4.043, 8.478], [12.449, 1.946, 10.836], [1.445, 11.579, 11.446], [13.073, 8.176, 11.7], [3.907, 9.797, 8.288], [1.897, 11.894, 4.816], [9.821, 3.34, 10.35], [14.72, 10.59, 14.164], [7.957, 5.863, 5.076], [7.738, 8.787, 8.545], [14.633, 9.365, 1.929], [11.498, 0.149, 2.847], [4.966, 6.84, 11.228], [12.56, 5.54, 7.725], [0.171, 0.389, 10.645], [6.933, 2.624, 2.322], [6.364, 3.605, 13.322], [11.503, 12.805, 5.872], [9.677, 4.886, 0.912], [14.525, 7.556, 4.51], [4.96, 11.824, 5.449], [14.419, 13.337, 3.881], [8.974, 1.751, 6.091]]}}, "structure_relaxed_by_dft": {"cubic_cell_side_angstrom": 15.015, "positions_angstrom": {"Ge": [[11.756, 6.423, 1.528], [12.402, 12.621, 2.16], [5.011, 1.198, 1.0], [0.512, 1.36, 13.24], [2.286, 10.259, 2.848], [11.845, 5.759, 11.298], [8.445, 13.39, 11.843]], "Sb": [[11.553, 10.136, 9.542], [1.15, 2.366, 8.88], [8.232, 7.546, 0.438], [8.927, 4.658, 7.508], [9.763, 4.034, 3.701], [5.291, 7.024, 8.532], [7.554, 9.492, 11.771], [2.477, 9.094, 11.508], [1.06, 14.197, 1.469], [2.413, 2.548, 3.878], [6.187, 12.157, 8.703], [10.035, 11.28, 7.092], [7.503, 5.265, 11.375], [4.023, 0.584, 11.177], [8.979, 14.772, 1.657], [10.053, 10.673, 3.121], [2.052, 8.765, 6.241], [5.986, 12.544, 2.844], [14.371, 12.808, 8.064], [13.41, 10.155, 5.169], [5.528, 4.863, 2.937], [6.375, 1.202, 5.158], [6.009, 9.149, 5.569], [7.716, 1.351, 9.157]], "Te": [[3.416, 3.342, 10.746], [11.094, 14.793, 12.367], [8.265, 13.601, 4.286], [4.135, 14.821, 3.288], [2.6, 6.394, 7.826], [5.72, 6.163, 14.907], [13.51, 3.094, 5.112], [12.122, 5.81, 4.006], [2.113, 0.573, 6.9], [7.423, 9.521, 3.064], [0.855, 4.383, 5.467], [1.628, 8.03, 14.009], [13.933, 5.998, 0.174], [3.192, 4.015, 1.591], [9.972, 7.238, 9.072], [0.961, 3.849, 12.236], [3.01, 0.371, 13.817], [5.928, 11.958, 11.558], [10.073, 12.408, 0.536], [9.922, 1.506, 14.196], [3.431, 11.566, 0.884], [5.109, 0.256, 7.71], [0.39, 7.541, 10.242], [13.818, 13.26, 14.934], [7.208, 10.149, 14.521], [13.03, 4.124, 13.34], [9.337, 7.056, 12.883], [2.279, 12.654, 9.516], [12.933, 12.496, 10.428], [13.504, 4.577, 9.428], [12.416, 1.723, 0.712], [10.844, 8.929, 5.59], [0.35, 1.899, 1.466], [6.583, 14.094, 0.18], [11.198, 8.98, 1.035], [14.457, 9.928, 7.786], [4.224, 9.184, 14.674], [3.727, 8.204, 3.714], [8.919, 13.753, 9.194], [14.206, 1.014, 6.968], [6.729, 0.97, 11.953], [4.655, 3.616, 5.445], [10.04, 10.976, 11.848], [6.196, 4.263, 8.592], [12.27, 1.846, 10.701], [1.632, 11.792, 12.127], [13.175, 8.165, 11.715], [3.683, 10.358, 8.699], [1.965, 11.968, 4.859], [9.778, 3.193, 10.406], [14.963, 10.531, 14.519], [8.109, 5.936, 4.999], [7.649, 9.689, 8.211], [14.922, 9.415, 2.078], [11.891, 0.164, 3.003], [5.162, 7.072, 11.363], [11.99, 6.016, 7.577], [0.386, 0.23, 10.627], [7.215, 2.613, 2.368], [6.461, 3.777, 13.548], [12.153, 12.995, 6.186], [9.735, 4.834, 0.95], [14.844, 7.584, 4.874], [5.076, 11.786, 5.586], [14.796, 13.544, 3.922], [9.052, 1.92, 6.385]]}}, "structure_as_vasp_had_left_it": {"cubic_cell_side_angstrom": 14.971, "positions_angstrom": {"Ge": [[11.681, 6.444, 1.673], [12.372, 12.57, 2.106], [4.875, 1.219, 0.796], [0.599, 1.496, 13.428], [2.221, 10.28, 2.949], [11.945, 5.825, 11.342], [8.594, 13.273, 11.898]], "Sb": [[11.606, 10.124, 9.509], [0.876, 2.079, 8.308], [8.159, 7.633, 0.427], [9.116, 4.617, 7.52], [9.711, 4.004, 3.694], [5.128, 7.148, 8.516], [7.508, 9.452, 11.662], [2.493, 9.138, 11.275], [1.054, 14.209, 1.504], [2.47, 2.562, 4.158], [6.711, 12.53, 8.573], [9.801, 11.009, 7.176], [7.434, 5.205, 11.312], [4.135, 0.484, 11.014], [8.883, 14.752, 1.443], [9.873, 10.58, 3.158], [1.86, 8.683, 6.428], [5.896, 12.537, 2.743], [13.901, 13.161, 7.674], [13.214, 10.088, 5.062], [5.507, 4.914, 3.019], [6.557, 1.245, 5.007], [5.805, 9.475, 5.848], [7.892, 1.456, 9.219]], "Te": [[3.378, 3.193, 10.474], [11.101, 14.703, 12.354], [8.173, 13.71, 4.202], [4.1, 14.891, 3.127], [2.438, 6.218, 7.787], [5.68, 6.133, 14.912], [13.595, 2.27, 4.812], [12.114, 5.6, 4.054], [2.281, 0.278, 6.748], [7.251, 9.554, 3.087], [0.524, 4.151, 5.613], [1.655, 8.067, 13.779], [13.951, 6.072, 0.391], [3.11, 4.069, 1.787], [10.378, 7.13, 8.813], [1.218, 3.871, 12.269], [2.973, 0.224, 13.788], [5.914, 12.023, 11.239], [9.974, 12.315, 0.498], [9.864, 1.567, 14.064], [3.428, 11.543, 0.968], [5.446, 0.171, 8.08], [0.398, 7.589, 10.076], [13.811, 13.278, 14.857], [7.154, 10.256, 14.482], [13.111, 4.249, 13.483], [9.263, 7.102, 12.798], [1.949, 13.078, 9.277], [12.837, 12.621, 10.237], [13.873, 4.508, 9.771], [12.342, 1.81, 0.64], [10.696, 8.771, 5.543], [0.362, 1.983, 1.339], [6.433, 14.029, 0.047], [11.133, 8.985, 1.082], [14.215, 10.162, 7.694], [4.237, 9.146, 14.7], [3.739, 8.32, 4.087], [9.244, 13.678, 9.285], [13.095, 1.343, 7.388], [6.8, 1.0, 11.93], [4.685, 3.684, 5.556], [10.027, 10.811, 11.91], [6.348, 4.021, 8.681], [12.387, 1.958, 10.825], [1.642, 11.812, 11.837], [13.24, 8.237, 11.765], [4.19, 9.86, 8.362], [1.881, 12.048, 4.888], [9.921, 3.428, 10.58], [0.065, 10.61, 14.446], [8.065, 5.881, 5.066], [7.973, 8.862, 8.698], [14.905, 9.357, 1.998], [11.709, 0.155, 2.863], [5.062, 6.981, 11.353], [12.313, 5.175, 7.555], [0.408, 0.138, 10.532], [7.128, 2.574, 2.417], [6.37, 3.706, 13.489], [11.616, 12.9, 5.965], [9.672, 4.903, 0.936], [14.734, 7.613, 4.756], [4.928, 12.118, 5.528], [14.618, 13.592, 3.945], [9.165, 1.858, 6.314]]}}, "notes_on_the_results": {"why_null": "Values of hse06_gap_between_levels_at_gamma_ev that aren't known to be sound are left out. Values of youngs_modulus_gpa, bulk_modulus_gpa and shear_modulus_gpa that aren't known to be sound are left out."}, "run_times": ["melt and quench on a learned NEP in LAMMPS, and an anneal on PET-MAD-S 1.6, 6 runs (97 to 103 atoms): 780 to 1,271 s each on 4 vCPUs (AMD EPYC).", "r²SCAN+rVV10 relaxation in our DFT code, 4 runs (97 to 103 atoms): 154 to 393 s each on 8 vCPUs (AMD EPYC).", "r²SCAN optical spectrum and HSE06 levels in our DFT code, 4 runs (97 to 103 atoms): 118 to 173 s each on 16 vCPUs (AMD EPYC)."]}